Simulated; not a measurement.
{"formula": "CsYbTe4", "space_group": "P4/nbm", "property": "relaxed structure and formation energy", "method": {"name": "r²SCAN+rVV10", "program": "dft", "known_error": "On compounds with a large volume per atom in our tests, it missed measured formation enthalpies by 0.06 eV per atom and volumes by 1.7% on average. Its competing phases and elements may have used any of our builds. Put on one zero, their energies agreed within 0.13 meV per atom in nine of ten, but about one magnetic run in fifty ended in another state."}, "notes": ["A learned potential took the relaxation's first steps, and DFT finished it. No distortion of lower symmetry was looked for, except any that an order of spins or orbitals brings, so the crystal may be unstable against one.", "The values with spin–orbit coupling rest on a further run, with no atom moved and the spins started along c. All the others leave it out.", "The hull is built from a list of measured and predicted phases of these elements, in the same method. Most of those were relaxed by a learned potential and then loosely by DFT, which in a few left the potential's cell as it was.", "The states at the Fermi level are averaged over about 0.1 eV.", "The formation energy is relative to bcc Cs, fcc Yb and trigonal Te.", "Our list of phases has no other structure of this formula, so none was compared.", "r²SCAN binds trivalent Yb too weakly, by about 0.6 eV for each Yb atom beyond its usual error, and divalent YbCl₂ by 0.4, in our tests against measurement. It also puts Yb's filled 4f levels too high, which narrows the gap of a compound of divalent Yb or closes it.", "r²SCAN+rVV10 can give a metal moments that are too large, or that the real one lacks, and can choose the wrong order."], "caution": "Some of these results are doubtful; see the notes after them.", "structure": {"origin_choice": 2, "cell": {"a": 6.757, "c": 9.623}, "sites": [["Cs", "2a", 0.25, 0.25, 0], ["Yb", "2b", 0.25, 0.25, 0.5], ["Te", "8m", 0.104, 0.896, 0.3029]], "relaxed_in": "r²SCAN+rVV10", "before_relaxation": {"source": "a guess, made by putting other elements into another crystal's structure, and relaxing or resizing it with learned potentials", "space_group": "P4/nbm", "origin_choice": 2, "cell": {"a": 6.834, "c": 9.702}, "sites": [["Cs", "2a", 0.25, 0.25, 0], ["Yb", "2b", 0.25, 0.25, 0.5], ["Te", "8m", 0.1055, 0.8945, 0.3067]]}}, "values": {"formation_energy_eV_per_atom": -1.045, "energy_above_hull_meV_per_atom": 0, "cohesive_energy_eV_per_atom": 3.22, "band_gap_eV": 0.0, "states_at_fermi_level_per_eV_per_atom": 0.58, "unenhanced_sommerfeld_coefficient_mJ_per_K2_per_mol_of_atoms": 1.37, "density_g_per_cm3": 6.17, "volume_Å3_per_atom": 36.62, "magnetic_order": "antiferromagnetic", "kind_of_order_is_decided_in_this_method": true, "net_moment_μB_per_formula_unit": 0.0, "formation_energy_with_spin_orbit_eV_per_atom": -1.047, "band_gap_with_spin_orbit_eV": 0.0, "states_at_fermi_level_with_spin_orbit_per_eV_per_atom": 0.68, "dimensions_of_bonding": 3, "is_polar": false, "nearest_neighbours_Å": {"Te–Te": 2.79, "Yb–Te": 3.21, "Cs–Te": 3.9}, "neighbours": {"Cs": "8 Te at 3.90 Å", "Yb": "8 Te at 3.21 Å [YbTe₈ square antiprism]", "Te": "1 Te at 2.79 Å, 2 Yb at 3.21 Å and 2 Cs at 3.90 Å"}, "lowest_mixture_of_other_formulas": [{"formula": "Cs2Te5", "space_group": "Cmcm", "share_of_atoms": 0.583, "formation_energy_eV_per_atom": -0.686, "structure_is_from": "the Materials Project"}, {"formula": "Yb5Te6", "space_group": "C2/m", "share_of_atoms": 0.367, "formation_energy_eV_per_atom": -1.755, "structure_is_from": "our own calculations"}, {"formula": "Te", "share_of_atoms": 0.05}], "energy_above_that_mixture_meV_per_atom": -1}, "notes_on_the_results": {"notes": ["Through its 8 Te, Yb shares edges with 4 Yb. That count leaves out Cs.", "The relaxed crystal is itself among the listed phases, one built by analogy with a form of CsGdTe₄.", "With an open 4f shell on Yb, the crystal may really have a gap: in our tests r²SCAN left none in NaYbS₂, to which HSE06 gave 2.2 eV."]}, "run_times": {"relaxation_and_ground_state": ["The learned potential PET-MAD, first guess at the structure, which DFT may not use (12 atoms): 12 s on 4 vCPUs (AMD EPYC).", "r²SCAN+rVV10 single point, 10 runs (12 atoms): from 16 s (72 k-points, light settings) to 42 s (36 k-points, spin-polarised, light settings) on 4 vCPUs (Intel Xeon), summing to 5.0 min.", "r²SCAN+rVV10 single point, 8 runs (spin-polarised, light settings): from 12 s (12 atoms, 108 k-points) to 30 s (24 atoms, 54 k-points) on 16 vCPUs (Intel Xeon), summing to 2.8 min.", "r²SCAN+rVV10 relaxation, 7 runs (12 atoms, spin-polarised): from 28 s (216 k-points, 2 steps) to 63 s (108 k-points, 7 steps) on 16 vCPUs (Intel Xeon), summing to 5.1 min.", "r²SCAN+rVV10 single point with band energies (12 atoms, 216 k-points, bands at 78 k-points, spin-polarised): 62 s on 16 vCPUs (Intel Xeon).", "r²SCAN+rVV10 single point with density of states (12 atoms, 75 k-points, 600-point k-mesh for the density of states, spin-polarised): 53 s on 16 vCPUs (Intel Xeon).", "r²SCAN+rVV10+SOC single point with density of states (12 atoms, 75 k-points, 600-point k-mesh for the density of states): 2.5 min on 16 vCPUs (Intel Xeon).", "Together these used 3.6 vCPU-hours."]}}